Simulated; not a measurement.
{"film": "amorphous In–Ga oxide (In:Ga = 1:5)", "defect": "one H in an oxygen vacancy", "method": "Plane-wave PAW DFT in VASP 6.6.1, with the potentials In_d, Ga_d_GW, Zn, O and H, at 450 eV, in a periodic amorphous cell of about 72 metal atoms, made self-consistent at the one k-point (¼, ¼, ¼). Each run begins with a rough one in PBEsol, which in a charged cell gives a BRMIX warning, as it starts from neutral atoms. Every run is a single point at a structure that r²SCAN relaxed in our DFT code, in a cell that a learned potential had quenched. A defect's structure is a minimum from a search about one site. It needn't be the lowest there, nor its charge the stable one. The cell has one defect for about 100 O, and a uniform background cancels any charge. Its O are matched to the perfect film's by the least movement, which also names any vacant site, and a distance from the defect is from the nearest of that site and its H. r²SCAN and LAK are meta-GGAs, and HSE06 is a screened hybrid. A shift is a core electron's binding energy, as XPS sees it, less its element's mean in the perfect cell. An initial-state shift has no hole, and is that of the depth of r²SCAN's 1s level, for the metals too. A shift with the hole comes from the cost in total energy of taking an electron from one atom's O 1s, In 3d, Ga 2p or Zn 2p shell and out of the cell, while the valence electrons relax, without spin, and the atoms and the other core electrons are held. That cost less the 1s level's depth is set against its mean over eight O, or two atoms of that metal, drawn at random from the perfect cell, and the difference is added to the initial-state shift. A defect's cell is aligned with the perfect one on the levels of the half of the atoms that lie furthest from the defect. The atoms described are any hydroxyl's O, the nearest metal to any H on metal and, where electrons are trapped, the nearby metal or pair of metals whose spheres gain most s electrons in r²SCAN. Beside an H, those must also match the metals that hold the electrons in our DFT code. If that leaves no O or no metal, the most changed one is added, which is that within 4 Å whose 1s level the defect moves most, up or down. In, Ga and Zn count as bonded to O within 2.65, 2.35 and 2.5 Å, and to H within 2.45, 2.2 and 2.25, and H to O within 1.3.", "film's_making": "The film is modelled by 8 cubic, periodic and stoichiometric cells of 180 atoms, with no surface and no hydrogen of their own. A learned potential cooled each from a melt, at 10 K/ps from 1,900 to 700 K, at no pressure. r²SCAN relaxed the cells to zero pressure, though a cube keeps a shear stress of about 1 GPa, and aged them: it put a vacancy (neutral, and +2) or a proton at each O, or a hydride beside each metal atom, relaxed, undid that and relaxed again, and kept any form that was over 0.04 eV lower with no O–O or metal–metal bond. A wider search can still find lower ones. A sputtered or ALD film isn't made so, and its structure may differ.", "known_errors": "An initial-state shift can have the wrong sign beside a defect: in our first 450 or so defects, r²SCAN's hole added 0.4 to 1.0 eV at a hydroxyl, and took 0.3 to 1.0 eV from a metal with trapped electrons, 0.2 ± 0.1 from a hydride's metal and 0.1 ± 0.2 from an O beside a vacancy. Beside a charged defect that was alone, with no free carriers, the shifts would be roughly 0.2 eV higher for each positive charge and lower for each negative one, which can be 100% of them, and that isn't added. The few drawn atoms leave the zero of the shifts with a hole unsure by about 0.04 eV, or 8% of a shift of 0.5 eV. In five defects' cells, a cutoff of 600 eV or four k-points moved r²SCAN's shifts by at most 0.01 eV, or 2% of their mean size. Between gases, such shifts were within about 5% of those of PySCF with all electrons, though each metal had only two or three gases. No larger cell was tried, and no second code has repeated a film.", "lab_check": "Against hydroxyls' measured O 1s shifts in eight crystalline hydroxides and oxyhydroxides, r²SCAN's were 14% (0.16 eV) off on average, mostly too small, which passes our bar of 25%. LAK's and HSE06's were 12% off. In amorphous InGaZnO₄, ZnGa₂O₄ and ZnAl₂O₄, seven separations of O 1s from a metal's line, less the same in that metal's own oxide, were 92% (0.23 eV) off in r²SCAN, which misses that bar, though the sources themselves scatter by 0.1 to 0.3 eV. The shifts of metal–metal bonds in GaSe and InSe had the right sign and were 33% too small, but are too few for a test. No shift at a vacancy or a hydride was checked.", "series": "XPS shifts: single H atoms in oxygen vacancies in amorphous In–Ga oxide (In:Ga = 1:5)", "cell": {"name": "cell 2, site 98", "atoms_with_no_defect": "In12 Ga60 O108", "side_Å": 12.98, "film's_density_g/cm³": 5.5}, "charge": "−1", "hydrogen_is": "H on metal", "metals_about_the_vacant_site_in_the_perfect_film": "Ga3", "atoms_within_4_Å_of_the_defect_or_described_below,_by_their_numbers_in_this_cell,_xyz_in_Å": "the vacant site: 0.64 0.68 0.22; H 179: 0.00 0.00 0.00; Ga 66: -0.03 -0.28 -1.52; O 77: 2.55 1.04 0.72; Ga 38: -0.92 0.03 1.82; O 133: 0.04 1.67 1.93; Ga 62: 1.55 2.59 0.88; O 178: -2.09 1.11 0.71; O 79: 0.87 -2.19 -0.93; O 82: -0.39 -1.77 1.91; O 161: -0.70 1.37 -2.19; O 95: 0.04 3.67 0.20; Ga 41: -1.40 2.80 1.15; O 72: 1.42 -0.47 -2.73; O 119: 2.13 2.01 -2.20; O 156: -1.03 -1.53 -2.58; O 120: -2.89 -1.41 -0.27; In 2: -0.41 -3.32 0.44; Ga 17: -3.54 0.40 -0.19; Ga 67: 2.71 -2.20 -0.79; Ga 36: 3.95 0.64 1.78; Ga 21: 3.18 0.45 -2.48; Ga 44: 0.62 2.19 -3.19; O 104: 2.98 3.65 -0.09; O 81: 1.02 0.08 3.96; Ga 39: -2.54 -2.30 -1.83; Ga 52: 0.61 -2.46 -2.96; O 118: -1.88 0.22 3.43; In 8: 0.99 2.18 3.86; Ga 34: 1.72 4.48 2.58", "about_this_form": ["A wider search in r²SCAN has since found a lower form at this site and charge.", "Its H is bonded as at charge +1, and metals nearby trap the two further electrons. Except in Ga-rich films with no In, such forms nearly always lie over their site's form at +1 in HSE06, even with the Fermi level at the conduction edge.", "The film doesn't go back once this defect is undone, so its changes include a lasting rearrangement."], "atoms": [{"line": "O 1s of atom 178", "is": "the most changed O within 4 Å", "neighbours_(and_how_many_O_each_metal_has)": "Ga at 1.84 Å (5 O), Ga at 1.88 Å (5 O), Ga at 1.95 Å (4 O)", "from_the_defect_Å": 2.47, "in_the_perfect_film": "Ga at 1.85 Å (4 O), Ga at 1.91 Å (5 O), Ga at 1.97 Å (4 O)", "moved_from_there_Å": 0.28, "initial-state_shift_in_r²SCAN_eV": -0.07, "of_which_the_change_from_the_perfect_film_eV": -0.65, "shift_with_the_hole_eV": {"r²SCAN": -0.04, "LAK": -0.05, "HSE06": -0.03}}, {"line": "Ga 2p of atom 66", "is": "the nearest metal to an H on metal", "neighbours": "O at 1.89, 1.90, 1.93 and 2.20 Å; H at 1.55 Å; nearest metal Ga at 2.69 Å", "from_the_defect_Å": 1.55, "in_the_perfect_film": "O at 1.88, 1.90, 1.92, 1.96 and 2.02 Å; nearest metal Ga at 2.77 Å", "moved_from_there_Å": 0.25, "initial-state_shift_in_r²SCAN_eV": 0.01, "of_which_the_change_from_the_perfect_film_eV": -0.04, "shift_with_the_hole_eV": {"r²SCAN": -0.14, "LAK": -0.17, "HSE06": -0.18}}, {"line": "Ga 2p of atom 34", "is": "a metal with a share of the trapped electrons", "neighbours": "O at 1.84, 1.90 and 1.94 Å; nearest metal Ga at 2.55 Å", "from_the_defect_Å": 4.61, "in_the_perfect_film": "O at 1.81, 1.85, 1.86 and 1.88 Å; nearest metal In at 2.90 Å", "moved_from_there_Å": 0.29, "s_electrons_gained_in_r²SCAN": 0.12, "initial-state_shift_in_r²SCAN_eV": 0.14, "of_which_the_change_from_the_perfect_film_eV": 0.1, "shift_with_the_hole_eV": {"r²SCAN": -0.34, "LAK": -0.38, "HSE06": -0.37}}, {"line": "Ga 2p of atom 62", "is": "a metal with a share of the trapped electrons", "neighbours": "O at 1.85, 1.98, 2.03 and 2.05 Å; nearest metal Ga at 2.55 Å", "from_the_defect_Å": 2.21, "in_the_perfect_film": "O at 1.91, 1.91, 1.95, 1.96 and 2.02 Å; nearest metal Ga at 2.78 Å", "moved_from_there_Å": 0.57, "s_electrons_gained_in_r²SCAN": 0.08, "initial-state_shift_in_r²SCAN_eV": -0.01, "of_which_the_change_from_the_perfect_film_eV": 0.05, "shift_with_the_hole_eV": {"r²SCAN": -0.42, "LAK": -0.46, "HSE06": -0.45}}], "other_atoms_within_4_Å": {"columns": "the atom (and its neighbours), its distance from the defect in Å, its initial-state shift in r²SCAN, and the change in that from the perfect film, in eV", "rows": ["O 77 (Ga2, was Ga3) 2.00 -1.01 -0.31", "Ga 38 (4 O and 1 H, was 4 O) 2.04 0.18 -0.07", "O 133 (InGa3, was InGa2) 2.07 -0.11 0.20", "O 79 (InGa3, was InGa2) 2.53 0.06 0.38", "O 82 (InGa2) 2.64 0.03 0.05", "O 161 (Ga3) 2.67 0.10 0.04", "O 95 (Ga3) 3.06 0.00 -0.20", "Ga 41 (5 O, was 4 O) 3.09 -0.23 -0.49", "O 72 (Ga4, was Ga3) 3.11 -0.33 -0.04", "O 119 (Ga3) 3.14 -0.14 -0.13", "O 156 (Ga3) 3.18 0.11 0.05", "O 120 (InGa2) 3.23 0.31 -0.05", "In 2 (5 O) 3.37 0.48 0.24", "Ga 17 (5 O) 3.56 -0.03 -0.21", "Ga 67 (4 O) 3.58 0.03 0.10", "Ga 36 (4 O) 3.65 -0.18 -0.29", "Ga 21 (5 O) 3.72 -0.21 -0.07", "Ga 44 (4 O) 3.74 -0.03 0.04", "O 104 (Ga3) 3.80 0.07 0.20", "O 81 (InGa2) 3.80 -0.82 -0.57", "Ga 39 (4 O) 3.88 0.24 0.03", "Ga 52 (5 O, was 4 O) 3.89 0.20 -0.16", "O 118 (InGa2, was In2Ga) 3.92 -0.42 0.28", "In 8 (5 O) 3.95 0.13 0.13"]}, "initial-state_shifts_in_r²SCAN_of_the_cell's_107_O": {"mean_change_from_the_perfect_film_of_the_14_within_4_Å_eV": -0.05, "greatest_eV": {"here": 0.86, "at_the_same_sites_in_the_perfect_film": 1.13}, "number_over_+0.8_eV": {"here": 1, "at_the_same_sites_in_the_perfect_film": 2}}, "rough_addition_to_the_shifts_beside_the_defect_if_it_were_alone,_with_no_background_or_free_carriers,_as_a_point_charge_in_the_film's_calculated_static_permittivity_eV": -0.22, "mean_seconds_for_one_hole_on_16_vCPUs,_with_the_last_two_starting_from_r²SCAN's_orbitals": {"the start in PBEsol": 281, "r²SCAN": 460, "LAK": 557, "HSE06": 3068}, "run_times": ["r²SCAN ground state, with core levels and field gradients, in VASP, 2 runs (180 atoms): 622 to 1,303 s each on 16 vCPUs (AMD EPYC, Intel Xeon).", "single points with a core hole in r²SCAN, then LAK, then HSE06, in VASP, 4 runs (180 atoms): 3,384 to 5,002 s each on 16 vCPUs (AMD EPYC, Intel Xeon).", "LAK ground state, with core levels and field gradients, in VASP (180 atoms): 796 s on 16 vCPUs (AMD EPYC).", "HSE06 ground state, with core levels and field gradients, in VASP (180 atoms): 4,509 s on 16 vCPUs (AMD EPYC)."]}